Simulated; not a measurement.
{"formula": "HfMnGa2", "space_group": "P4/mmm", "property": "electric field gradients and quadrupole couplings", "method": {"name": "r²SCAN", "program": "dft", "known_error": "In our tests on 74 crystals, none a known magnet or with a U, 83 quadrupole couplings lay typically 10% from the measured ones, but small ones can be far off, and in four salts with nearly degenerate d orbitals Fe's Mössbauer splittings were mostly 1.6 to 3 times too large."}, "notes": ["The gradients are for atoms at rest. Vzz is the tensor's principal value of largest size. A coupling is the size of eQVzz/h, for the isotope's tabulated quadrupole moment Q (Stone, IAEA, INDC(NDS)-0833, 2021).", "Spin–orbit coupling is left out, which can move the gradients at and beside Hf. In our tests it moved some heavy elements' by next to nothing, and Bi's in Bi₂Se₃ by over half.", "The gradients are those of the magnetic state, whose order, uneven filling of the orbitals or slight distortion can give a site a gradient or an asymmetry that the structure's symmetry forbids. Where it makes a site's atoms differ, the largest is given. An NQR line leaves out the hyperfine field of that order, which would split it.", "The remaining notes are on the crystal's structure and ground state.", "r²SCAN can give a metal moments that are too large, or that the real one lacks, and can choose the wrong order."], "caution": "Some of these results are doubtful; see the notes after them.", "values": {"sites": {"Hf": {"Vzz_1e21_V_per_m2": 7.55, "asymmetry": 0.31, "isotope": "177Hf", "quadrupole_coupling_size_MHz": 615, "highest_NQR_line_MHz": 131}, "Mn": {"Vzz_1e21_V_per_m2": 6.84, "asymmetry": 0.08, "isotope": "55Mn", "quadrupole_coupling_size_MHz": 54.6, "highest_NQR_line_MHz": 16.4}, "Ga": {"Vzz_1e21_V_per_m2": 7.69, "asymmetry": 0.88, "Vzz_axis": "at right angles to c", "isotope": "69Ga", "quadrupole_coupling_size_MHz": 31.8, "highest_NQR_line_MHz": 17.8}}}, "structure": {"cell": {"a": 4.085, "c": 3.931}, "sites": [["Hf", "1a", 0, 0, 0], ["Mn", "1c", 0.5, 0.5, 0], ["Ga", "2e", 0, 0.5, 0.5]], "relaxed_in": "r²SCAN", "starting_structure": "a calculated one from the Alexandria database"}, "ground_state": {"method": "r²SCAN", "program": "dft", "energy_above_hull_meV_per_atom": 51, "magnetic_order": "antiferromagnetic"}, "notes_on_the_results": {"notes": ["By Löwdin's projections, Ga's p orbital along the axis of Vzz holds 0.70 electrons, and the two across it 0.87 each on average. These counts move charge from anions to cations, so they compare only between sites with like neighbours, and to about 0.03 electron. In our tests an imbalance of under 0.2 electron followed the gradient poorly.", "At Hf and Mn, a coarser mesh of k-points may change the gradient by up to a quarter, or by 0.04 × 10²¹ V/m² where it is small.", "Where the asymmetry is near 1, Vzz's sign and axis say little.", "The remaining notes are on the crystal's structure and ground state.", "Another structure of this formula, one from the Materials Project in space group Pnma, lies 51 meV per atom below the crystal.", "In its magnetic order, a distortion strains the crystal by up to 0.3%, which is averaged out in the structure that is given."]}, "run_times": {"this_property": ["r²SCAN single point with electric field gradients, 2 runs (8 atoms, spin-polarised): 56 s (1,440 k-points) and 3.1 min (3,072 k-points) on 16 vCPUs (Intel Xeon).", "r²SCAN single point (8 atoms, 1,728 k-points, spin-polarised): 48 s on 16 vCPUs (AMD EPYC).", "Together these used 77 vCPU-minutes."]}}